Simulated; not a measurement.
{"formula": "CaLaAuSe3", "space_group": "Cmcm", "property": "relaxed structure and formation energy", "method": {"name": "r²SCAN+rVV10", "program": "dft"}, "notes": ["A learned potential took the relaxation's first steps, and DFT finished it. No distortion of lower symmetry was looked for, except any that an order of spins or orbitals brings, so the crystal may be unstable against one.", "The values with spin–orbit coupling rest on a further run, with no atom moved. All the others leave it out.", "The hull is built from a list of measured and predicted phases of these elements, in the same method. Most of those were relaxed by a learned potential and then loosely by DFT, which in a few left the potential's cell as it was.", "In our tests the cohesive energies of 22 transition metals missed by 0.4 eV per atom on average, and a compound carries its elements' errors in proportion.", "A label such as Se1 counts that element's sites, in the structure's order.", "Our list of phases has no other structure of this formula, so none was compared.", "The gap in r²SCAN+rVV10 is typically 20 to 30% too narrow, by our tests."], "values": {"formation_energy_eV_per_atom": -1.671, "energy_above_hull_meV_per_atom": 129, "cohesive_energy_eV_per_atom": 4.73, "band_gap_eV": 1.51, "gap_is_direct": true, "least_direct_gap_eV": 1.51, "density_g_per_cm3": 6.62, "volume_Å3_per_atom": 25.63, "magnetic_order": "none", "formation_energy_with_spin_orbit_eV_per_atom": -1.67, "band_gap_with_spin_orbit_eV": 1.47, "least_direct_gap_with_spin_orbit_eV": 1.47, "dimensions_of_bonding": 3, "is_polar": false, "nearest_neighbours_Å": {"Au–Se": 2.59, "Ca–Se": 3.01, "La–Se": 3.01}, "neighbours": {"Ca": "8 Se (2 at 3.01, 4 at 3.08 and 2 at 3.85 Å) and 2 Au at 3.52 Å [1 more Se at 4.57 Å]", "La": "6 Se (4 at 3.01 and 2 at 3.07 Å) and 4 Au at 3.46 Å [LaSe₆ octahedron, angles 86 to 94°]", "Au": "4 Se (2 at 2.59 and 2 at 2.68 Å) and 4 La at 3.46 Å [AuSe₄ tetrahedron, angles 99 to 115°]", "Se1": "2 Au at 2.68 Å (100° apart), 2 Ca at 3.01 Å and 2 La at 3.07 Å", "Se2": "1 Au at 2.59 Å, 2 La at 3.01 Å and 3 Ca (2 at 3.08 and 1 at 3.85 Å)"}, "lowest_mixture_of_other_formulas": [{"formula": "LaSe2", "space_group": "P2_1/c", "share_of_atoms": 0.5, "formation_energy_eV_per_atom": -2.043, "structure_is_from": "the Materials Project"}, {"formula": "CaSe", "space_group": "Fm-3m", "share_of_atoms": 0.333, "formation_energy_eV_per_atom": -2.337, "structure_is_from": "the Materials Project"}, {"formula": "Au", "share_of_atoms": 0.167}], "energy_above_that_mixture_meV_per_atom": 129}, "structure": {"cell": {"a": 4.12, "b": 13.526, "c": 11.038}, "sites": [["Ca", "4c", 0, 0.2387, 0.25], ["La", "4a", 0, 0, 0], ["Au", "4c", 0, 0.5275, 0.25], ["Se", "4c", 0, 0.9007, 0.25], ["Se", "8f", 0, 0.3481, 0.5716]], "relaxed_in": "r²SCAN+rVV10", "before_relaxation": {"source": "a calculated one from the Alexandria database", "space_group": "Cmcm", "cell": {"a": 4.159, "b": 13.657, "c": 11.151}, "sites": [["Ca", "4c", 0, 0.237, 0.25], ["La", "4a", 0, 0, 0], ["Au", "4c", 0, 0.5264, 0.25], ["Se", "4c", 0, 0.9001, 0.25], ["Se", "8f", 0, 0.3494, 0.5713]]}}, "notes_on_the_results": {"notes": ["Through its 8 Se, Ca shares faces with 2 Ca, edges with 4 Ca, 6 La and 3 Au, and corners with 4 La and 4 Au. Through its 6 Se, La shares edges with 6 Ca, 2 La and 4 Au, and corners with 4 Ca and 2 La (La–Se–La 128°). Through its 4 Se, Au shares edges with 3 Ca and 4 La, and corners with 4 Ca and 2 Au (Au–Se–Au 100°).", "The formation energy is relative to fcc Ca, double hcp La, fcc Au and trigonal Se.", "No moments survive from a start with parallel spins.", "The band gap is direct, at Γ."], "on_the_method": {"known_error": "On compounds with a large volume per atom in our tests, it missed measured formation enthalpies by 0.06 eV per atom and volumes by 1.7% on average. Its competing phases and elements may have used any of our builds. Put on one zero, their energies agreed within 0.13 meV per atom in nine of ten, but about one magnetic run in fifty ended in another state."}}, "run_times": {"relaxation_and_ground_state": ["The learned potential PET-MAD, first guess at the structure, which DFT may not use (12 atoms): 10 s on 4 vCPUs (AMD EPYC).", "r²SCAN+rVV10 single point, 3 runs (12 atoms): from 12 s (24 k-points) to 25 s (40 k-points, spin-polarised) on 4 vCPUs (AMD EPYC), summing to 60 s.", "r²SCAN+rVV10 relaxation (12 atoms, 40 k-points, 6 steps): 11 s on 16 vCPUs (AMD EPYC).", "r²SCAN+rVV10 single point with band energies (12 atoms, 40 k-points, bands at 52 k-points): 11 s on 16 vCPUs (AMD EPYC).", "r²SCAN+rVV10 single point with band energies (12 atoms, 40 k-points, bands at 4 k-points): 14 s on 4 vCPUs (AMD EPYC).", "r²SCAN+rVV10+SOC single point with band energies (12 atoms, 24 k-points, bands at 8 k-points): 15 s on 16 vCPUs (AMD EPYC).", "Together these used 15 vCPU-minutes."]}}